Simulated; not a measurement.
{"compound": "Zr(acac)3(OiPr)", "formula": "C18H28O7Zr", "g_per_mol": 447.6, "ligands_with_charges_guessed_from_their_bond_lengths": {"acac": "CC(=O)C=C(C)[O-], bound by 2 O", "OiPr": "CC(C)[O-], bound by 1 O"}, "crystal": "The start is a measured structure (at 295 K, Spijksma et al., 2004, doi:10.1039/b406012a; COD 7111334). As it's used here, it's in Pna2_1 and is made of molecules, with 4 C18H28O7Zr in a primitive cell.", "method": "Plane-wave PAW DFT in VASP 6.6.1, at 520 eV, without spin–orbit coupling. rev-vdW-DF2 relaxed the crystal, with its cell and in its starting symmetry unless a mode at Γ proved clearly unstable, and the free molecule. r²SCAN-D4, r²SCAN+rVV10 and, in all but the dearest crystals, PBE0-D4 are single points on those structures. The compound is taken to stay this crystal and to evaporate whole: melting, other crystal forms, the loss of a ligand and decomposition weren't calculated, so a value doesn't show that it can be sublimed. Each molecule is in a cube that keeps it over 9 Å from its images, with a dipole correction. The crystal's k-mesh is 2×2×1 for its energies, in a primitive cell of 8.2×8.4×29.5 Å, and repeats over at least 10.5 Å for its relaxation. PBE0's exact exchange is cut off at 7 Å in both phases. No larger or smaller molecule was tried in the vapour. Its vibrations weren't calculated, so it has no vapour pressure, and the crystal's stability is untested.", "known_errors": ["In a check against measurements, rev-vdW-DF2 met our marks for enthalpies and temperatures, but missed our mark for changes between like compounds. They're mostly halides, carbonyls, cyclopentadienyls and β-diketonates, with no amide or alkoxide. Some vibrations, single points and gases' shapes were redone after its first scores.", "On 69 measured crystals the enthalpy's mean error was 13% in rev-vdW-DF2, 13% in r²SCAN-D4, 19% in r²SCAN+rVV10 and 11% in PBE0-D4, with biases of +8%, +3%, +17% and +3%. Part of that is the measurements', as two of one compound differ by 13% on average, in the 39 that have several. In rev-vdW-DF2 the change between 92 like pairs was off by 14 kJ/mol (81% of its mean size), with the right sign in 40 of the 53 changes of 10 kJ/mol or more.", "On 29, the kelvins at which a measured pressure is reached were off by 8%, 12%, 8% and 12%, in that order of methods, and the pressures by a mean 1.0, 1.6, 1.0 and 1.7 powers of ten. For the 16 metal-organics, hypothetical packings included, log10 of the calculated pressure over the measured one averaged +1.2, +1.9, +0.1 and +2.4, and 9 M(acac)3's entropies of sublimation were 12 to 20% too high, which r²SCAN+rVV10's high enthalpies offset.", "Hypothetical packings were off by 24% in 25 enthalpies and 15% in 6 temperatures, in rev-vdW-DF2. The worst temperature, ZrBr4's, was off by -44%.", "A second DFT program, our DFT code, repeated 44 early crystals' static energies on the same structures. It differed by a mean 1.5% in r²SCAN+rVV10, but was always lower in rev-vdW-DF2: by 4 to 7% for compounds with carbon, and by up to 18% for halides.", "In small crystals, 680 eV (six tested) or finer grids (five) moved the static energies by 0.6% at most. Another 3 Å on the least vacuum and the mesh's least repeat (eleven) moved them by up to 0.3%, or 2% in SbI3. A larger cell for the vibrations moved six crystals' entropies by up to 1.6%, and their lowest optical modes by up to 7%, but in 39 whose first cell had forces of over 0.04 eV/Å it moved the entropy by up to 6%, and in 17 of those a low mode by 10 to 58%. ", "For a random 30 early molecules of over 35 atoms, a longer search of the gas's shapes, from another seed, gained at most 0.6 kJ/mol (0.3% of the static energy). "], "spin": {"net_unpaired_electrons": "0", "about": "No other spin of the crystal's own molecule was calculated."}, "sublimation": [{"change": "Zr(acac)3(OiPr), crystal → Zr(acac)3(OiPr), gas", "static_energy_kJ_per_mol": {"rev-vdW-DF2": 150.0, "r²SCAN-D4": 137.9, "r²SCAN+rVV10": 160.6, "PBE0-D4": 129.3, "range": "31.3 kJ/mol, 22% of their mean size"}, "enthalpy_at_298_K_kJ_per_mol_guessed_as_2RT_less": {"rev-vdW-DF2": 145.1, "r²SCAN-D4": 133.0, "r²SCAN+rVV10": 155.7, "PBE0-D4": 124.3, "range": "31.4 kJ/mol, 23% of their mean size"}}], "parts_of_the_first_static_energy_kJ_per_mol": {"parting_the_rigid_molecules_in_rev-vdW-DF2": 165.0, "their_relaxing_in_the_gas_in_rev-vdW-DF2": -14.9, "the_D4_term_of_r²SCAN-D4": 88.3, "the_D4_term_of_PBE0-D4": 148.8}, "in_rev-vdW-DF2": {"mean_bonds_Å": {"measured": {"Zr–O": 2.136}, "relaxed_crystal": {"Zr–O": 2.163}, "gas": {"Zr–O": 2.158}}, "crystal": {"density_g_per_cm3": 1.479, "short_contacts_between_molecules_Å": {"C···H": 2.71, "O···H": 2.47, "H···H": 2.29, "Zr···C": 4.16}, "space_group": "Pna2_1", "hall_symbol": "P 2c -2n", "cell_Å_and_degrees": [8.352, 29.491, 8.161, 90.0, 90.0, 90.0], "fractional_sites": "Zr 0.3163 0.3747 0.8840; O 0.1973 0.4393 0.9439; O 0.5014 0.4154 0.9992; O 0.0721 0.3721 0.7748; O 0.1715 0.3517 0.0877; O 0.2938 0.3102 0.7468; O 0.4842 0.3280 0.0026; O 0.3911 0.3953 0.6674; C 0.3949 0.4883 0.0552; C 0.9026 0.3655 0.0094; C 0.4828 0.2585 0.8563; C 0.2393 0.4780 0.0021; C 0.5185 0.4562 0.0531; C 0.9331 0.3715 0.8404; C 0.0205 0.3551 0.1237; C 0.3712 0.2726 0.7383; C 0.5285 0.2863 0.9874; C 0.1085 0.5128 0.0150; C 0.6816 0.4680 0.1182; C 0.7912 0.3763 0.7287; C 0.9763 0.3458 0.2990; C 0.3350 0.2429 0.5928; C 0.6378 0.2683 0.1187; C 0.5121 0.3686 0.4157; C 0.2868 0.4257 0.4138; C 0.3593 0.3847 0.4998; H 0.4201 0.5220 0.1041; H 0.7777 0.3666 0.0487; H 0.5357 0.2248 0.8456; H 0.1555 0.5473 0.0324; H 0.0326 0.5115 0.9049; H 0.0309 0.5047 0.1206; H 0.7129 0.4440 0.2166; H 0.6871 0.5029 0.1648; H 0.7717 0.4634 0.0208; H 0.8300 0.3776 0.6005; H 0.7217 0.4070 0.7593; H 0.7075 0.3478 0.7459; H 0.8461 0.3430 0.3157; H 0.0219 0.3733 0.3778; H 0.0353 0.3144 0.3408; H 0.4107 0.2125 0.5903; H 0.3528 0.2627 0.4793; H 0.2079 0.2328 0.5960; H 0.5824 0.2742 0.2396; H 0.7511 0.2875 0.1163; H 0.6645 0.2321 0.1028; H 0.5613 0.3387 0.4790; H 0.6034 0.3957 0.4190; H 0.4886 0.3598 0.2868; H 0.2519 0.4167 0.2877; H 0.3736 0.4537 0.4078; H 0.1803 0.4373 0.4813; H 0.2715 0.3565 0.4979"}, "gas": {"Zr(acac)3(OiPr)": {"search": "The learned potential OrbMol-v2 relaxed 24 shaken starts, with any groups turned, and no other isomer tried. DFT relaxed the shape that it has in the crystal's start, and the potential's lowest. They ended within 0.3 kJ/mol.", "ligand_atoms_at_bonding_distance": "Zr has 7 O", "dipole_D": 2.5, "structure_Å": "Zr 0.130 0.134 -0.222; O 1.579 1.029 1.154; O 1.602 1.090 -1.524; O -0.938 0.396 1.700; O 0.746 -1.639 0.867; O -1.752 -1.045 -0.387; O 0.521 -1.252 -1.837; O -1.015 1.631 -0.730; C 2.896 2.515 -0.143; C -0.461 -1.599 2.911; C -1.133 -2.947 -1.660; C 2.467 1.954 1.067; C 2.456 2.034 -1.389; C -1.074 -0.342 2.732; C 0.430 -2.171 1.994; C -2.010 -2.212 -0.840; C 0.067 -2.415 -2.147; C 3.058 2.411 2.374; C 3.004 2.610 -2.667; C -1.960 0.216 3.818; C 1.093 -3.489 2.297; C -3.355 -2.781 -0.466; C 0.913 -3.199 -3.115; C -3.214 1.925 -1.650; C -2.106 3.701 -0.214; C -2.284 2.208 -0.473; H 3.646 3.305 -0.121; H -0.656 -2.137 3.838; H -1.440 -3.935 -2.000; H 3.817 3.193 2.244; H 2.251 2.786 3.023; H 3.507 1.547 2.889; H 2.173 3.041 -3.247; H 3.434 1.800 -3.275; H 3.764 3.382 -2.489; H -2.964 0.398 3.404; H -1.565 1.191 4.140; H -2.039 -0.451 4.686; H 0.791 -3.899 3.269; H 2.186 -3.357 2.278; H 0.843 -4.208 1.501; H -3.526 -3.777 -0.894; H -4.145 -2.094 -0.807; H -3.428 -2.835 0.632; H 1.078 -2.598 -4.022; H 0.461 -4.161 -3.387; H 1.902 -3.374 -2.663; H -3.302 0.840 -1.808; H -2.811 2.381 -2.569; H -4.218 2.337 -1.463; H -3.072 4.178 0.018; H -1.677 4.191 -1.103; H -1.423 3.861 0.634; H -2.699 1.732 0.439"}}}, "run_times": ["r²SCAN single point on a molecule, to choose its spin, in VASP (54 atoms): 81 s on 16 vCPUs (Intel Xeon).", "rev-vdW-DF2 relaxation of a crystal and its cell in VASP (216 atoms): 4,146 s on 32 vCPUs (AMD EPYC).", "single points on a crystal, up to r²SCAN+rVV10, in VASP (216 atoms): 612 s on 32 vCPUs (AMD EPYC).", "single points on a crystal, up to PBE0, in VASP (216 atoms): 4,419 s on 32 vCPUs (AMD EPYC).", "rev-vdW-DF2 single point on a molecule in its crystal's shape, in VASP (54 atoms): 203 s on 16 vCPUs (AMD EPYC).", "a search of a molecule's shapes, with the learned potential OrbMol-v2 (54 atoms): 349 s on 8 vCPUs (AMD EPYC).", "rev-vdW-DF2 relaxation of a molecule in VASP, 2 runs (54 atoms): 2,796 to 3,012 s each on 16 vCPUs (AMD EPYC).", "single points on a molecule, up to r²SCAN+rVV10, in VASP (54 atoms): 822 s on 16 vCPUs (AMD EPYC).", "single points on a molecule, up to PBE0, in VASP (54 atoms): 594 s on 16 vCPUs (AMD EPYC)."]}